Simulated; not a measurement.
{"formula": "Sr6Y2Ga4O15", "space_group": "C2", "property": "point defect", "of": {"defect": "Mg on Y's site"}, "method": {"name": "r²SCAN supercell at one k-point, searched from several starting structures in PBEsol, corrected for its size, and set against HSE06's band edges", "program": "VASP 6.6.1, with our DFT code for the band edges and the permittivity, and pydefect 0.10.1 for the correction", "known_error": "Twenty-four acceptors' levels were 0.26 eV from measured ones on average, and mostly too deep, and localised holes were up to 0.8 eV too deep; formation energies were 0.5 eV off for Schottky and Frenkel pairs, nearly all in halides, and a like calculation of neutral oxygen vacancies was 0.8 eV off."}, "notes": ["Charges from +3 to −1 were calculated, in a supercell of 81 atoms whose images lie 9.7 Å apart. There, at one mean-value k-point, away from Γ, VASP relaxed 15 defect structures with PBEsol, and then, with r²SCAN, the best at each charge that the defect held. A relaxation stops, often at its first step in the second functional, once it is predicted to gain under 4 meV more in the first or 8 meV in the second, and that gain is counted. One that runs out of steps may have up to 50 meV left. The size correction (after Kumagai and Oba) uses a static permittivity of 14 to 26 by axis.", "This Mg has no valence electron left to give once the defect's charge is −1, so at +1 the further holes are on the host's atoms. Only the nearest neighbours are listed, so longer bonds may be left out. HSE06 often makes so wide a gap too narrow, by a few tenths of an eV or, in the widest, by over 2 eV, so levels may lie further from one edge or both than is given, and one just inside the true gap may be missed. The edges' error also passes into the formation energies of charged states, and of those with a shallow or localised carrier.", "The remaining notes are on the crystal's structure and ground state.", "The gap in r²SCAN is typically 20 to 30% too narrow, by our tests."], "caution": "Some of these results are doubtful; see the notes after them.", "values": {"host_band_gap_eV": 5.23, "stable_charges": [1, 0, -1], "transition_levels": [{"charges": "+1/0", "above_valence_band_eV": null, "below_conduction_band_eV": null}, {"charges": "0/-1", "above_valence_band_eV": null, "below_conduction_band_eV": null}], "formation_energy_with_fermi_level_at_valence_band_top_eV": {"+1": 0.49, "0": null, "-1": 2.52}, "formation_energy_with_fermi_level_in_mid_gap_eV": -0.09, "growth_for_these_energies": {"favours_the_defect": "most", "chemical_potentials_from_elements_at_0_K_eV": {"Mg": -4.85, "Y": -8.15}, "in_equilibrium_with": ["O₂ gas at 1000 K and 1 bar", "solid Sr₄Ga₂O₇ (structure by analogy)", "solid Sr₂Ga₂O₅ from the Materials Project", "solid MgO from the Materials Project"]}, "unpaired_electrons": {"+1": 0, "0": 1, "-1": 0}}, "structure": {"cell": {"a": 17.705, "b": 5.808, "c": 7.825, "beta": 90.61}, "sites": [["Sr", "2a", 0, 0, 0], ["Sr", "2b", 0, 0.9406, 0.5], ["Sr", "4c", 0.1581, 0.5839, 0.97], ["Sr", "4c", 0.1764, 0.562, 0.503], ["Y", "4c", 0.1569, 0.0553, 0.2458], ["Ga", "4c", 0.0124, 0.51, 0.2348], ["Ga", "4c", 0.1898, 0.0695, 0.7585], ["O", "2a", 0, 0.5402, 0], ["O", "4c", 0.0404, 0.2116, 0.2696], ["O", "4c", 0.0738, 0.6372, 0.6862], ["O", "4c", 0.0919, 0.718, 0.2659], ["O", "4c", 0.1356, 0.0378, 0.9558], ["O", "4c", 0.1631, 0.0563, 0.5302], ["O", "4c", 0.2331, 0.3515, 0.2222], ["O", "4c", 0.2378, 0.3517, 0.7705]], "relaxed_in": "r²SCAN", "starting_structure": "a guess, made by putting other elements into another crystal's structure, and relaxing or resizing it with learned potentials"}, "ground_state": {"method": "r²SCAN", "program": "our DFT code", "energy_above_hull_meV_per_atom": 0, "magnetic_order": "none"}, "notes_on_the_results": {"notes": ["Aligned by the mean electrostatic potential, HSE06's valence-band top lies 0.77 eV below r²SCAN's, and its conduction-band bottom 0.23 eV above r²SCAN's, whose gap is 4.23 eV with the supercell's settings. Unless it is said below, a deep level stays put while those edges move, so its depth changes by that edge's shift.", "The charges' crossing (+1/−1) lies 1.01 eV above the valence-band top.", "At a charge of −1, it has 6 O at 2.07 to 2.22 Å, where Y had 6 O at 2.20 to 2.30 Å. At a charge of +1, it has 6 O at 2.03 to 2.25 Å, where Y had 6 O at 2.20 to 2.30 Å, and lies 0.4 Å off the site, and one O atom has moved 1.4 Å off its site, and two O have formed a bond of 1.53 Å. At a charge of 0 the defect has the localised hole. 66% of its orbital is on one O, with 23% in all on two more O nearby. The first O's bond to Ga, of 1.87 Å, lengthens by 0.06 Å, its bond to Mg, of 2.20 Å, hardly changes, and its 4 bonds to Sr, of 2.65 to 2.85 Å, lengthen by between 0.10 and 0.28 Å.", "The following capture's numbers are only for information, and aren't settled, since the energy of one of its two charges isn't. At a charge of 0 the defect can capture an electron from the conduction-band bottom, which frees 4.00 eV. The atoms then move, by 6.4 amu^½ Å in mass-weighted distance, and give 1.44 eV to phonons, so the emission peaks at 2.56 eV. Of that relaxation, 0.42 eV is the correction for the cell's size, mostly for the ions' polarisation beyond it. The motion and its forces are only those within the cell. By the forces that set off that motion, the phonons' mean energy is 46 meV, and so the Huang–Rhys factor is 31. That makes the band 0.60 eV wide at half its height in the cold, and 0.72 eV at 300 K. The two states' parabolas cross 1.1 eV up, which is the classical barrier to capture without light. Any error in HSE06's gap passes into these energies.", "A hole traps itself beside it by 1.23 eV, and in the perfect crystal by 1.14 eV, so the defect hardly binds it, and the energy and levels at a charge of 0 aren't counted.", "These numbers aren't settled, and are only for information. With the Fermi level at the valence-band top, the formation energy came out at 1.29 eV at a charge of 0. A localised carrier's energy is from an orbital of the distorted cell without it, and moves with its band edge from r²SCAN to HSE06. Counted from the valence-band top, the runs put the level (+1/0) at 0.80 eV and the level (0/−1) at 1.23 eV.", "O₂ is taken as no richer than at 1000 K and 1 bar, and all else is at 0 K. With the Fermi level less than 2.71 eV below the conduction-band bottom its energy is below zero, so it would form until it had pushed the Fermi level back."]}, "run_times": {"this_property": ["Our DFT code, r²SCAN single point (27 atoms, 24 k-points): 29 s on 4 vCPUs (AMD EPYC).", "Our DFT code, HSE06 single point with band energies (27 atoms, 15 k-points, bands at 2 k-points): 1.8 min on 16 vCPUs (AMD EPYC).", "Our DFT code, r²SCAN single point with band energies (27 atoms, 50 k-points, bands at 4 k-points): 13 s on 16 vCPUs (AMD EPYC).", "Our DFT code, r²SCAN DFPT Γ-point phonons, permittivity and Born charges with their ground state (27 atoms, 24 k-points, further k-points of its own for the field's response): 2.1 min on 16 vCPUs (AMD EPYC).", "pydefect, finite-size charge corrections, 24 runs: 2 to 9 s each on 4 vCPUs, summing to 72 s.", "Its runs, timed or not, include those on the perfect crystal, and any on an element, but not those behind its hull of competing phases."]}}